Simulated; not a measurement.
{"formula": "MnTa2S6", "space_group": "P-1", "property": "orbital make-up of the electronic states", "method": {"name": "r²SCAN+rVV10, with Löwdin's projections of the states", "program": "our DFT code", "known_error": "In our tests on 61 crystals, our DFT code and VASP agreed within 0.05 eV on a centre and 1 point on a share nine times in ten, but another choice of orbitals often changes a share by 10 to 60% of itself, and typically moves a centre by 0.1 eV, or by 0.3 for an early metal's d and 0.7 for a metal's p."}, "notes": ["Our DFT code projects the states on free atoms' orbitals, made orthogonal by Löwdin's method, and our own script averages over energy, so counts and shares are approximate.", "A shell's centre is the mean energy of the middle 80% of its filled states, over all its element's atoms, and its marks are the means around their 10% and 90% points. Its count includes its share of the bonds, so a formally empty shell has one too.", "Energies are from the valence-band top, and states are counted down to −12 eV, or −17 for Ta 5d and S 3p. A shell may have gaps between its marks, so its centre is a mean and needn't be a level. Weight in a distant band can pull a mark far out, and the centre too.", "The shares of the highest filled and the lowest empty state are means over any states that are degenerate with them. Those within 0.3 eV can differ, since a flatter band nearby can outweigh that state.", "The rest of the states lies in shells that aren't named, such as most elements' outer s, or in no orbital, as between the atoms. Most metals' empty p shells aren't projected on, so their neighbours' counts and shares take in part of that weight.", "These states are calculated without spin–orbit coupling, which would split Ta 5d.", "The remaining notes are on the crystal's structure and ground state.", "r²SCAN+rVV10 can choose the wrong magnetic order, or give one to a crystal that really has none."], "caution": "The crystal's structure or ground state is in some doubt; see the notes after the results.", "structure": {"cell": {"a": 3.447, "b": 7.203, "c": 8.105, "alpha": 75.71, "beta": 77.91, "gamma": 89.57}, "sites": [["Mn", "1a", 0, 0, 0], ["Ta", "2i", 0.3813, 0.675, 0.3079], ["S", "2i", 0.1674, 0.5778, 0.655], ["S", "2i", 0.1711, 0.0982, 0.657], ["S", "2i", 0.4981, 0.7482, 0.0084]], "relaxed_in": "r²SCAN+rVV10", "starting_structure": "a calculated one from the Alexandria database"}, "values": {"filled_shells": {"Mn 3d": {"electrons_per_atom": 5.3, "centre_eV": -2.95, "lower_mark_eV": -4.5, "upper_mark_eV": -0.8}, "Ta 5d": {"electrons_per_atom": 3.6, "centre_eV": null, "lower_mark_eV": null, "upper_mark_eV": -1.9}, "S 3p": {"electrons_per_atom": 4.5, "centre_eV": -3.32, "lower_mark_eV": -5.3, "upper_mark_eV": -1.4}}, "shares_within_0.3_eV_of_the_valence_band_top_percent": {"S 3p": 54, "Mn 3d": 29, "Ta 5d": 14, "the rest": 3}, "shares_within_0.3_eV_of_the_conduction_band_bottom_percent": {"Ta 5d": 59, "S 3p": 32, "Mn 3d": 2, "the rest": 7}, "shares_of_the_highest_filled_state_percent": {"S 3p": 62, "Mn 3d": 27, "Ta 5d": 8, "the rest": 3}, "shares_of_the_lowest_empty_state_percent": {"Ta 5d": 53, "S 3p": 37, "Mn 3d": 3, "the rest": 7}}, "ground_state": {"method": "r²SCAN+rVV10", "program": "our DFT code", "energy_above_hull_meV_per_atom": 31, "magnetic_order": "antiferromagnetic"}, "notes_on_the_results": {"notes": ["Part of Ta 5d lies far down, among the s bands, which pull its lower mark down to −10.9 eV, and can pull its centre too, which comes out at −4.46 eV, so neither is given as a value.", "The remaining notes are on the crystal's structure and ground state.", "The crystal's relaxation began in space group C2/m with 9 atoms in the primitive cell, and didn't keep that symmetry.", "Calculated moments can open a gap as narrow as this crystal's in one that is really a metal, as r²SCAN's do in TaSe₂, though a real gap may also be wider."]}, "run_times": {"this_property": ["Our DFT code, r²SCAN+rVV10 single point with density of states (18 atoms, 100 k-points, 576-point k-mesh for the density of states, spin-polarised): 1.7 min on 16 vCPUs (AMD EPYC)."]}}